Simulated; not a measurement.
{"formula": "YGaO3", "space_group": "Pnma", "property": "point defect", "of": {"defect": "Zr on Y's site"}, "method": {"name": "r²SCAN supercell at one k-point, searched from several starting structures in PBEsol, corrected for its size, and set against HSE06's band edges", "program": "VASP 6.6.1, with our DFT code for the band edges and the permittivity, and pydefect 0.10.1 for the correction", "known_error": "Twenty donors' levels were 0.15 eV from measured ones on average, but the seven deeper than 0.1 eV were 0.4 off and the worst 1.4; formation energies were 0.5 eV off for Schottky and Frenkel pairs, nearly all in halides, and a like calculation of neutral oxygen vacancies was 0.8 eV off."}, "notes": ["Charges from +1 to −1 were calculated, in a supercell of 80 atoms whose images lie 10.5 Å apart. There, at one mean-value k-point, away from Γ, VASP relaxed nine defect structures with PBEsol, and then, with r²SCAN, the best at each charge that the defect held. A relaxation stops, often at its first step in the second functional, once it is predicted to gain under 4 meV more in the first or 8 meV in the second, and that gain is counted. One that runs out of steps may have up to 50 meV left. The size correction (after Kumagai and Oba) uses a static permittivity of 17.5 to 19.9 by axis.", "The remaining notes are on the crystal's structure and ground state.", "The gap in r²SCAN is typically 20 to 30% too narrow, by our tests."], "caution": "Some of these results are doubtful; see the notes after them.", "structure": {"cell": {"a": 5.536, "b": 7.545, "c": 5.256}, "sites": [["Y", "4c", 0.0671, 0.25, 0.4821], ["Ga", "4a", 0, 0, 0], ["O", "4c", 0.4651, 0.25, 0.6057], ["O", "8d", 0.197, 0.5543, 0.6952]], "relaxed_in": "r²SCAN", "starting_structure": "a calculated one from the Materials Cloud three-dimensional crystals database, as copied in the data set Massive Atomic Diversity"}, "values": {"host_band_gap_eV": 5.82, "stable_charges": [1, 0], "further_charges_may_be_stable": true, "transition_levels": [{"charges": "+1/0", "above_valence_band_eV": 5.04, "below_conduction_band_eV": 0.78, "kind": "electron localised at the defect"}], "formation_energy_with_fermi_level_at_valence_band_top_eV": {"+1": -2.76, "0": 2.28}, "formation_energy_with_fermi_level_in_mid_gap_eV": 0.14, "growth_for_these_energies": {"favours_the_defect": "most", "chemical_potentials_from_elements_at_0_K_eV": {"Zr": -4.14, "Y": -4.21}, "in_equilibrium_with": ["the phases into which the crystal would decompose, in its place", "elemental Ga", "solid Y₃Ga₅O₁₂ from the Materials Project", "solid Y₄Zr₃O₁₂ from the Materials Project"]}, "unpaired_electrons": {"+1": 0, "0": 1}, "capture_of_a_carrier": {"charge_before": 0, "captures": "hole", "zero_phonon_line_eV": 5.04, "relaxation_energy_eV": 1.0, "mean_phonon_energy_meV": 65, "huang_rhys_factor": 15.3, "classical_barrier_to_nonradiative_capture_eV": 4.09, "emission_peak_if_radiative_eV": 4.04, "emission_width_at_300_K_eV": 0.65}}, "ground_state": {"method": "r²SCAN", "program": "our DFT code", "energy_above_hull_meV_per_atom": 31, "magnetic_order": "none"}, "notes_on_the_results": {"notes": ["Aligned by the mean electrostatic potential, HSE06's valence-band top lies 0.78 eV below r²SCAN's, and its conduction-band bottom 0.24 eV above r²SCAN's, whose gap is 4.80 eV with the supercell's settings. Unless it is said below, a deep level stays put while those edges move, so its depth changes by that edge's shift.", "At the level (+1/0) the electron is localised on a single Zr (one with 8 O neighbours). Its energy is taken from the orbital that it fills, in the distorted cell with that orbital empty, since r²SCAN would spread it out, and moves with the conduction-band bottom from r²SCAN to HSE06. It isn't known whether the defect can turn negative, since no starting structure put a second electron into the first one's distortion.", "At a charge of +1, it has 8 O at 2.11 to 2.63 Å, where Y had 8 O at 2.24 to 2.65 Å. At a charge of 0 the defect has the localised electron. 83% of its orbital is on one Zr. The Zr's 8 bonds to O, of 2.11 to 2.63 Å, change by between −0.06 and +0.15 Å.", "These energies put the crystal 31 meV per atom above its competing phases of other formulas, so it is taken as level with them, which narrows the chemical potentials' range or fixes them.", "At a charge of 0 the defect can capture a hole from the valence-band top, which frees 5.04 eV. The atoms then move, by 1.5 amu^½ Å in mass-weighted distance, and give 1.00 eV to phonons, so the emission peaks at 4.04 eV. Of that relaxation, 0.38 eV is the correction for the cell's size, mostly for the ions' polarisation beyond it. The motion and its forces are only those within the cell. By the forces that set off that motion, the phonons' mean energy is 65 meV, and so the Huang–Rhys factor is 15. That makes the band 0.60 eV wide at half its height in the cold, and 0.65 eV at 300 K. The two states' parabolas cross 4.1 eV up, which is the classical barrier to capture without light. Any error in HSE06's gap passes into these energies. Stiff modes rule the phonons' mean energy, so the Huang–Rhys factor is a lower bound. The hole is taken from its band's edge, though by this method it first traps itself in this crystal, by 0.55 eV, which would lower the zero-phonon line by as much. In our tests in GaN, this method's emission peaks were 0.15 to 0.9 eV too low.", "Where Zr has a partly filled d or f shell, its levels are less sure, since r²SCAN misplaces such a shell. At a charge of −1 the extra electrons spread widely from each of the search's usual starting structures that settled in PBEsol, whose conduction band lies too low. So four distorted starting structures were relaxed again at a k-point where that band lies 0.47 eV higher. The lowest structure that kept those electrons localised was relaxed in r²SCAN at the usual k-point, and kept them there too.", "With the Fermi level at the valence-band top, the formation energy is 9.11 eV at a charge of −1. By these runs that charge is never stable, and in a larger cell the defect may not keep it.", "O₂ is taken as no richer than at 1000 K and 1 bar, and all else is at 0 K. With the Fermi level less than 2.76 eV above the valence-band top its energy is below zero, so it would form until it had pushed the Fermi level back.", "Only the nearest neighbours are listed, so longer bonds may be left out. HSE06 often makes so wide a gap too narrow, by a few tenths of an eV or, in the widest, by over 2 eV, so levels may lie further from one edge or both than is given, and one just inside the true gap may be missed. The edges' error also passes into the formation energies of charged states, and of those with a shallow or localised carrier."]}, "run_times": {"this_property": ["Our DFT code, r²SCAN single point (20 atoms, 54 k-points): 10 s on 4 vCPUs (AMD EPYC).", "Our DFT code, HSE06 single point with band energies (20 atoms, 24 k-points, bands at 2 k-points): 43 s on 16 vCPUs (AMD EPYC).", "Our DFT code, r²SCAN single point with band energies (20 atoms, 96 k-points, bands at 4 k-points): 16 s on 4 vCPUs (AMD EPYC).", "Our DFT code, r²SCAN DFPT Γ-point phonons, permittivity and Born charges with their ground state (20 atoms, 54 k-points, further k-points of its own for the field's response): 30 s on 16 vCPUs (AMD EPYC).", "pydefect, finite-size charge corrections, 15 runs: 2 to 3 s each on 4 vCPUs (AMD EPYC), summing to 40 s.", "Its runs, timed or not, include those on the perfect crystal, and any on an element, but not those behind its hull of competing phases."]}}